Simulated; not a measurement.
{"step": "IrO(chd)* → Ir(chd)* + O*", "abbreviations": {"chd": "1,3-cyclohexadiene, C6H8"}, "face": "Ir(111)", "about": "Part of a network of reactions for the thermal atomic layer deposition of Ir on itself. The slab was cut from the crystal at rev-vdW-DF2's lattice (a = 3.859 Å), and is 11.1 Å thick, with its lowest 67% of atoms held. In rev-vdW-DF2's tests of this slab with Cl, CO and an adatom, a finer k-mesh than the energies' moved an energy of adsorption by up to 0.02 eV (1.0%), a wider cell (where the site was the same) by 0.05 eV (2.3%), and more held layers by 0.06 eV (2.9%), where the percentages are of those energies' mean size.", "method": "Plane-wave PAW DFT in our DFT code. rev-vdW-DF2 made the structures and vibrations, from starts that learned potentials proposed, and r²SCAN+rVV10, optB88-vdW and RPBE are single points on those structures. optB88-vdW is close kin to rev-vdW-DF2, so their agreement shows little, and RPBE has no dispersion, so it binds large fragments too weakly. A star marks what is adsorbed. Each fragment is alone in its cell on a clean face, where a film that grows is crowded and rough. Energies are electronic, with no zero-point energy unless they say so. The slab is Ir96, with its lowest 64 atoms held, in a cell of 1.03 nm² by 30 Å, with a dipole correction. Its k-mesh is 2×2 shifted for structures and 3×3 shifted for energies, which are extrapolated from a Gaussian smearing of 0.2 eV. Each energy had a search for lower electronic states. rev-vdW-DF2's also tested for a magnet, and the other methods have spin only where it found one. Wavenumbers are with the slab held still, so by the reduced mass the stretch of a bond to one of its atoms is too low, by up to about half where that atom is much the lighter. Reactants and products are each at their lowest found, and apart, from runs that aren't among those timed here. Atoms count as bonded within 1.22 times the sum of their covalent radii plus 0.1 Å, and hollows of different stacking aren't told apart.", "search": "The learned potential PET-MAD began 18 scans and 40 guesses with the bonds half made, and refined the lowest, which it also tried at 24 other places. DFT tried 3 of the lowest paths, and a lower one may exist. Moves between sites and conformers are taken to be faster than the step. One calculator jumped between all these structures, which is the likely cause of any warning on its trajectory's energy.", "known_errors": ["Against 15 barriers of small molecules on Ru, Rh, Ir and NiAl, derived from measurements (three are those of functionals that match molecular beams, one of them RPBE), the mean absolute error was 0.41 eV (46% of the mean size) in rev-vdW-DF2, 0.50 (55%) in r²SCAN+rVV10, 0.35 (39%) in optB88-vdW and 0.16 (18%) in RPBE. On average rev-vdW-DF2 put the 7 from the gas 0.56 eV (77%) too low, the 5 splittings on the surface 0.29 eV (31%) too low and the 3 recombinations 0.28 eV (22%) too high. In rev-vdW-DF2, 29 differences between them of over 0.2 eV (0.87 on average) were 58% off, and 86% had the right sign. So rev-vdW-DF2 missed our pass mark (0.2 eV and 25%, with differences under 50% off and 85% right in sign). RPBE met it. Trends between faces are barely tested. No measured case had a halogen, a precursor or a large ligand, or was on Mo or a silicide.", "In all 26 whole reactions that were checked against tabulated enthalpies (of metal halides, carbonyls and RuO₄), all four methods put the way from the gaseous precursor to the film too far uphill, by a mean 1.6 to 1.9 eV a molecule (47% to 57% of the mean size). Their spread doesn't show this error, and how it's shared among the steps is unknown.", "A random 162 steps were searched again on PET-MAD alone, about three times as hard and from another seed. In rev-vdW-DF2 its top was over 0.1 eV lower (about 14% of a typical barrier) in 24, and that much higher in 11. Only 10 of the lower ones were converged saddles that lead to the products, and those were at most 0.5 eV lower.", "As a test of the program alone, VASP made r²SCAN+rVV10 single points on the same structures for 1099 steps of smaller fragments without spin. Its barriers differed from our DFT code's by a mean 0.004 eV (0.6% of their mean size), and by at most 0.03."], "outcome": "The top is a saddle that was converged on DFT's forces, with a negative curvature along its mode. DFT relaxations from its two sides gave the structures before and after it. Those could stop at 0.05 eV/Å, so either may be a shelf and no true minimum.", "top_above_the_reactants_eV": {"rev-vdW-DF2": 0.37, "r²SCAN+rVV10": 0.51, "optB88-vdW": 0.31, "RPBE": 0.02, "range": "0.49 eV, 162% of their mean size (0.20 eV without RPBE)"}, "reaction_energy_eV": {"rev-vdW-DF2": -0.16, "r²SCAN+rVV10": -0.04, "optB88-vdW": -0.22, "RPBE": -0.73, "range": "0.69 eV, 240% of their mean size (0.18 eV without RPBE)", "signs": "agree"}, "rates": {"about": "By transition-state theory, at kT/h over the highest in free energy of the top and the two sides, with no tunnelling, diffusion or count of equivalent paths. Where two fragments meet, a constant is per site, and is to be multiplied by both coverages. The adsorbate's atoms vibrate harmonically on a rigid slab, with imaginary modes and those under 50 cm⁻¹ raised to that, which understates the entropy of what is loosely bound.", "°C": [200, 300, 400], "forward": {"rev-vdW-DF2_zero_point_change_to_the_top_eV": 0.01, "rev-vdW-DF2_prefactor_over_the_top_at_300_°C_per_s": "3.6e+13", "log10_rate_constant_per_s": {"rev-vdW-DF2": [9.4, 10.2, 10.7], "r²SCAN+rVV10": [8.0, 9.0, 9.7], "optB88-vdW": [10.1, 10.7, 11.2], "RPBE": [13.0, 13.1, 13.1], "range": [5.0, 4.1, 3.4], "range_without_RPBE": [2.1, 1.7, 1.5]}}, "backward": {"rev-vdW-DF2_zero_point_change_to_the_top_eV": -0.03, "rev-vdW-DF2_prefactor_over_the_top_at_300_°C_per_s": "2.2e+12", "log10_rate_constant_per_s": {"rev-vdW-DF2": [6.9, 7.9, 8.5], "r²SCAN+rVV10": [6.8, 7.8, 8.5], "optB88-vdW": [7.0, 7.9, 8.6], "RPBE": [4.4, 5.8, 6.7], "range": [2.6, 2.1, 1.9], "range_without_RPBE": [0.2, 0.1, 0.1]}}}, "in_rev-vdW-DF2": {"apart": {"IrO(chd)*": "Ir to 3 Ir; C to 1 Ir (×3); O to 1 Ir", "Ir(chd)*": "Ir to 3 Ir", "O*": "O to 3 Ir"}, "along_the_path": {"before": {"eV_against_the_top_on_the_structures_mesh": -0.09, "parting_Ir1–O16_Å": 2.08, "bonded": "Ir to 3 Ir; O to 2 Ir"}, "top": {"eV_against_the_top_on_the_structures_mesh": 0.0, "parting_Ir1–O16_Å": 2.39, "bonded": "Ir to 3 Ir; O to 3 Ir"}, "after": {"eV_against_the_top_on_the_structures_mesh": -0.4, "parting_Ir1–O16_Å": 4.02, "bonded": "Ir to 3 Ir; O to 3 Ir"}}, "at_the_top": {"bonds_to_the_slab_Å": {"Ir1–Ir(s)": [2.54, 2.7, 2.75], "O16–Ir(s)": [2.07, 2.08, 2.31]}, "own_bonds_Å": {"Ir1–C2": 2.14, "Ir1–C4": 2.13, "C2–C4": 1.43, "Ir1–C6": 2.15, "C4–C6": 1.44, "C6–C8": 1.51, "C8–C11": 1.54, "Ir1–C14": 2.15, "C2–C14": 1.44, "C11–C14": 1.51}, "bader_charge_e": -0.35, "bader_charges_e": {"Ir1": 0.39, "C2": -0.1, "C4": -0.09, "C6": -0.06, "C8": 0.04, "C11": 0.05, "C14": -0.06, "O16": -0.81}, "work_function_eV": {"clean": 5.75, "with_it": 4.32}, "d_band_centre_of_the_bonded_atoms_when_clean_eV": -2.13, "largest_move_of_a_slab_atom_Å": 0.08, "wavenumbers_cm-1": "123i 47 57 66 91 104 125 171 242 321 368 389 413 445 506 554 584 763 821 833 839 863 885 935 988 990 995 1051 1092 1119 1160 1211 1245 1294 1316 1375 1389 1395 1418 1423 2854 2901 2921 2937 3047 3059 3085 3098", "structure_Å": "Ir1 0.00 0.00 2.15; C2 -0.12 0.47 4.24; H3 0.68 1.07 4.68; C4 0.03 -0.95 4.07; H5 0.93 -1.47 4.39; C6 -1.01 -1.55 3.26; H7 -0.82 -2.58 2.93; C8 -2.45 -1.17 3.48; H9 -3.05 -1.53 2.61; H10 -2.84 -1.72 4.36; C11 -2.61 0.35 3.63; H12 -3.10 0.62 4.58; H13 -3.24 0.75 2.82; C14 -1.26 1.03 3.56; H15 -1.27 2.12 3.43; O16 1.03 2.04 1.46; Ir(s) 1.25 0.55 0.01; Ir(s) -0.15 -1.77 0.05; Ir(s) -1.59 0.57 0.04; Ir(s) -0.18 2.96 0.06; Ir(s) 2.61 2.96 0.04"}}, "doubts": ["Some of these results are doubtful; see the notes after them."], "notes_on_the_results": {"doubts": ["IrO(chd)* has a ring that lies on the slab, and holds its Ir by only one carbon, so it's well on the way to splitting."]}, "run_times": ["a search for a fragment's poses with the learned potential PET-MAD (112 atoms): 276 s on 16 vCPUs (AMD EPYC).", "a search for a step's saddles with the learned potential PET-MAD (112 atoms): 862 s on 16 vCPUs (AMD EPYC).", "rev-vdW-DF2 search for a saddle and its ends in our DFT code, with the learned potential PET-MAD choosing the steps (112 atoms): 996 s on 16 vCPUs (AMD EPYC).", "rev-vdW-DF2 relaxation of a slab in our DFT code (96 atoms): 58 s on 16 vCPUs (AMD EPYC).", "rev-vdW-DF2 single point on a slab in our DFT code, with a search for lower electronic states, 3 runs (96 to 112 atoms): 37 to 456 s each on 16 vCPUs (AMD EPYC).", "r²SCAN+rVV10 single point on a slab in our DFT code, with a search for lower electronic states, 2 runs (96 to 112 atoms): 228 to 276 s each on 16 vCPUs (AMD EPYC).", "optB88-vdW single point on a slab in our DFT code, with a search for lower electronic states, 2 runs (96 to 112 atoms): 70 to 75 s each on 16 vCPUs (AMD EPYC).", "RPBE single point on a slab in our DFT code, with a search for lower electronic states, 2 runs (96 to 112 atoms): 52 to 59 s each on 16 vCPUs (AMD EPYC).", "rev-vdW-DF2 force constants of an adsorbate by finite differences in our DFT code, 3 runs (112 atoms): 685 to 840 s each on 16 vCPUs (AMD EPYC)."]}